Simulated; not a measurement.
{"formula": "Co2ZrSn", "space_group": "Fm-3m", "property": "surface energy and work function", "of": {"face": "(1 1 0)", "termination": "Co2ZrSn, with Co2ZrSn at 2.21 Å beneath it as cut"}, "method": {"name": "r²SCAN on a slab", "program": "dft", "known_error": "In our r²SCAN tests on four faces of Fe and Ni, work functions were 0.25 to 1.0 eV too low, and Fe's mean surface energy matched measurement; other magnets' are untested."}, "notes": ["The slab was started in the crystal's magnetic order, and no other was tried at the face.", "The surface stress is rough: in our test on one face of a metal, it went from 0.8 to 1.9 N/m with the mesh and the thickness.", "The moments are sizes, for each element's outermost atoms, however deep those lie. Each is within a sphere whose radius is about 0.4 of its atom's shortest bond, so a change in that bond at the face changes the value by that alone.", "The cut breaks 14.4 Co–Co (3.13 Å), 14.4 Co–Sn (2.71 Å), 14.4 Co–Zr (2.71 Å) and 14.4 Zr–Sn (3.13 Å) bonds per nm², for the two new faces together.", "The slab is bare and stoichiometric. A learned potential (PET-OMat) chose its cut and starting positions, from which r²SCAN relaxed it. A reconstruction may have been missed, and no other thickness was tried.", "The values leave out spin–orbit coupling.", "The remaining notes are on the crystal's structure and ground state.", "r²SCAN can give a metal moments that are too large, or that the real one lacks, and can choose the wrong order."], "structure": {"cell": {"a": 6.261}, "sites": [["Co", "8c", 0.25, 0.25, 0.25], ["Zr", "4a", 0, 0, 0], ["Sn", "4b", 0.5, 0.5, 0.5]], "relaxed_in": "r²SCAN", "starting_structure": "a measured one from the Crystallography Open Database", "slab": {"atoms": 20, "thickness_A": 11.1, "surface_cell": {"a": 4.43, "b": 6.26, "gamma": 90.0}}}, "values": {"surface_energy_J_per_m2": 1.95, "work_function_eV": 4.12, "tensile_surface_stress_averaged_over_directions_N_per_m": 2.2, "outer_atoms_move_out_from_slab_middle_A": {"Co": -0.09, "Zr": -0.01, "Sn": 0.11}, "moment_within_spheres_of_topmost_atoms_μB": {"Co": 1.4}, "their_moment_within_spheres_in_the_crystal_μB": {"Co": 1.25}}, "ground_state": {"method": "r²SCAN", "program": "dft", "energy_above_hull_meV_per_atom": 0, "magnetic_order": "ferromagnetic"}, "run_times": {"this_property": ["The learned potential PET-OMat, first guess at the structure, which DFT may not use (4 atoms): 7 s on 4 vCPUs (Intel Xeon).", "The learned potential PET-OMat, screening and relaxations of candidate slabs, 3 runs (at most 96 atoms): from 17 s (1 face) to 76 s (8 faces) on 16 vCPUs, summing to 2.0 min.", "r²SCAN relaxation in a fixed cell, 6 runs (spin-polarised, cell with vacuum): from 27 s (16 atoms, 81 k-points, 5 steps) to 2.9 min (24 atoms, 45 k-points, 6 steps) on 16 vCPUs (AMD EPYC), summing to 8.8 min.", "r²SCAN single point, 8 runs (spin-polarised): from 22 s (12 atoms, 169 k-points, cell with vacuum) to 4.2 min (24 atoms, 104 k-points, cell with vacuum) on 16 vCPUs (AMD EPYC), summing to 11 min.", "r²SCAN single point, 3 runs (4 atoms, spin-polarised): from 54 s (3,042 k-points) to 2.4 min (3,510 k-points) on 4 vCPUs (AMD EPYC), summing to 4.3 min.", "Together these used 6.1 vCPU-hours.", "These runs were for 6 cuts of its faces together."]}}